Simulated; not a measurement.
{"formula": "Sr2YPtO6", "space_group": "P2_1/c", "property": "band gap", "method": {"name": "HSE06, without phonons or spin–orbit coupling", "program": "dft", "known_error": "In our one test on a magnet of a 4d or 5d metal HSE06's gap was about 2 eV wider than the measured one, and in 44 magnetic insulators of 3d metals it missed by 0.7 eV on average."}, "notes": ["The least direct gap is taken within one spin.", "HSE06's band edges were sought on its k-mesh, at points where the ground state's bands lie at or near their edges, and where its own levels pointed to a narrower gap. So a place that symmetry doesn't fix is usually taken from those bands, and is only rough.", "HSE06 with spin–orbit coupling isn't set up here for magnets.", "Spin–orbit coupling, which is left out, may change this gap.", "Coordinates of k are in the reciprocal axes of the conventional cell.", "The remaining notes are on the crystal's structure and ground state.", "Without a U, r²SCAN can turn an insulating oxide or halide with moments into a metal.", "r²SCAN can give a metal moments that are too large, or that the real one lacks, and can choose the wrong order."], "caution": "Some of these results are doubtful; see the notes after them.", "structure": {"cell": {"a": 5.785, "b": 5.818, "c": 9.995, "beta": 124.99}, "sites": [["Sr", "4e", 0.2585, 0.0339, 0.7508], ["Y", "2a", 0, 0, 0], ["Pt", "2d", 0.5, 0, 0.5], ["O", "4e", 0.1941, 0.0161, 0.2644], ["O", "4e", 0.2666, 0.7023, 0.0371], ["O", "4e", 0.3392, 0.2284, 0.0381]], "relaxed_in": "r²SCAN", "starting_structure": "a calculated one from the Alexandria database"}, "values": {"band_gap_eV": 0.8, "gap_type": "indirect", "valence_top_at": "zone-boundary point k = (0.5, 0.5, −0.5)", "conduction_bottom_at": "Γ", "least_direct_gap_eV": 0.98, "least_direct_gap_at": "near k = (0.49, 0.27, −0.06)", "band_gap_with_spin_orbit_eV": null, "sizes_of_the_largest_moments_within_atomic_spheres_μB": {"Pt": 0.4, "O": 0.1}}, "ground_state": {"method": "r²SCAN", "program": "dft", "energy_above_hull_meV_per_atom": 0, "band_gap_eV": 0.0, "band_gap_with_spin_orbit_eV": 0.0, "magnetic_order": "ferromagnetic"}, "notes_on_the_results": {"notes": ["Both edges belong to the minority spin.", "HSE06 can hold up moments and open a false gap in a compound of a 4d or 5d metal that is really a metal, as many ruthenates and molybdates are.", "The structure was relaxed as a metal's, since r²SCAN leaves it no gap.", "The remaining notes are on the crystal's structure and ground state.", "The moments vanish in a run with spin–orbit coupling, so the magnetic order that is given may exist only without it."]}, "run_times": {"this_property": ["HSE06 single point with band energies, 3 runs (20 atoms, 60 k-points, spin-polarised): from 2.2 min (bands at 15 k-points) to 2.6 min (bands at 14 k-points) on 16 vCPUs (AMD EPYC), summing to 7.2 min.", "PBEsol+U single point (20 atoms, 8 k-points, spin-polarised): 12 s on 4 vCPUs (AMD EPYC).", "HSE06 single point (20 atoms, 60 k-points, spin-polarised): 14 min on 16 vCPUs (AMD EPYC).", "Together these used 5.7 vCPU-hours."]}}